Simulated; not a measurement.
{"step": "CH3C(CH3)NCH* → CH3C(CH3)N* + CH*", "face": "NiAl(100)", "about": "Part of a network of reactions for the thermal atomic layer deposition of NiAl on itself. The slab was cut from the crystal at rev-vdW-DF2's lattice (a = 2.881 Å), and is 8.6 Å thick, with its lowest 57% of atoms held and Al outermost. In rev-vdW-DF2 its surface energy is 26% above that of the lowest face that was tried, (110), at chemical potentials midway between those of the film's equilibria with its two neighbouring solids. In rev-vdW-DF2's tests of this slab with Cl, CO and an adatom, a finer k-mesh than the energies' moved an energy of adsorption by up to 0.02 eV (1.4%), a wider cell (where the site was the same) by 0.007 eV (0.4%), and more held layers by 0.03 eV (1.9%), where the percentages are of those energies' mean size.", "method": "Plane-wave PAW DFT in our DFT code. rev-vdW-DF2 made the structures and vibrations, from starts that learned potentials proposed, and r²SCAN+rVV10, optB88-vdW and RPBE are single points on those structures. optB88-vdW is close kin to rev-vdW-DF2, so their agreement shows little, and RPBE has no dispersion, so it binds large fragments too weakly. A star marks what is adsorbed. Each fragment is alone in its cell on a clean face, where a film that grows is crowded and rough. Energies are electronic, with no zero-point energy unless they say so. The slab is Al48Ni36, with its lowest 48 atoms held, in a cell of 1.00 nm² by 27.5 Å, with a dipole correction. Its k-mesh is 2×2 shifted for structures and 3×3 shifted for energies, which are extrapolated from a Gaussian smearing of 0.2 eV. Each energy had a search for lower electronic states. rev-vdW-DF2's also tested for a magnet, and the other methods have spin only where it found one. Wavenumbers are with the slab held still, so by the reduced mass the stretch of a bond to one of its atoms is too low, by up to about half where that atom is much the lighter. Reactants and products are each at their lowest found, and apart, from runs that aren't among those timed here. Atoms count as bonded within 1.22 times the sum of their covalent radii plus 0.1 Å, and hollows of different stacking aren't told apart.", "search": "The learned potential PET-MAD began 18 scans and 40 guesses with the bonds half made, and refined the lowest, which it also tried at 24 other places. Another learned potential climbed from 32 copies of the lowest tops. DFT tried 2 of the lowest paths, and a lower one may exist. Moves between sites and conformers are taken to be faster than the step. One calculator jumped between all these structures, which is the likely cause of any warning on its trajectory's energy.", "known_errors": ["Against 15 barriers of small molecules on Ru, Rh, Ir and NiAl, derived from measurements (three are those of functionals that match molecular beams, one of them RPBE), the mean absolute error was 0.41 eV (46% of the mean size) in rev-vdW-DF2, 0.50 (55%) in r²SCAN+rVV10, 0.35 (39%) in optB88-vdW and 0.16 (18%) in RPBE. On average rev-vdW-DF2 put the 7 from the gas 0.56 eV (77%) too low, the 5 splittings on the surface 0.29 eV (31%) too low and the 3 recombinations 0.28 eV (22%) too high. In rev-vdW-DF2, 29 differences between them of over 0.2 eV (0.87 on average) were 58% off, and 86% had the right sign. So rev-vdW-DF2 missed our pass mark (0.2 eV and 25%, with differences under 50% off and 85% right in sign). RPBE met it. Trends between faces are barely tested. No measured case had a halogen, a precursor or a large ligand, or was on Mo or a silicide.", "A random 162 steps were searched again on PET-MAD alone, about three times as hard and from another seed. In rev-vdW-DF2 its top was over 0.1 eV lower (about 14% of a typical barrier) in 24, and that much higher in 11. Only 10 of the lower ones were converged saddles that lead to the products, and those were at most 0.5 eV lower.", "As a test of the program alone, VASP made r²SCAN+rVV10 single points on the same structures for 1099 steps of smaller fragments without spin. Its barriers differed from our DFT code's by a mean 0.004 eV (0.6% of their mean size), and by at most 0.03."], "outcome": "The top is a saddle that was converged on DFT's forces, with a negative curvature along its mode. DFT relaxations from its two sides gave the structures before and after it. Those could stop at 0.05 eV/Å, so either may be a shelf and no true minimum.", "top_above_the_reactants_eV": {"rev-vdW-DF2": 0.91, "r²SCAN+rVV10": 0.79, "optB88-vdW": 0.85, "RPBE": 1.0, "range": "0.21 eV, 24% of their mean size (0.12 eV without RPBE)"}, "reaction_energy_eV": {"rev-vdW-DF2": -0.98, "r²SCAN+rVV10": -1.07, "optB88-vdW": -1.06, "RPBE": -1.09, "range": "0.11 eV, 10% of their mean size (0.09 eV without RPBE)", "signs": "agree"}, "rates": {"about": "By transition-state theory, at kT/h over the highest in free energy of the top and the two sides, with no tunnelling, diffusion or count of equivalent paths. Where two fragments meet, a constant is per site, and is to be multiplied by both coverages. The adsorbate's atoms vibrate harmonically on a rigid slab, with imaginary modes and those under 50 cm⁻¹ raised to that, which understates the entropy of what is loosely bound.", "°C": [200, 300, 400], "forward": {"rev-vdW-DF2_zero_point_change_to_the_top_eV": -0.13, "rev-vdW-DF2_prefactor_over_the_top_at_300_°C_per_s": "3.1e+13", "log10_rate_constant_per_s": {"rev-vdW-DF2": [5.1, 6.6, 7.7], "r²SCAN+rVV10": [6.4, 7.7, 8.7], "optB88-vdW": [5.8, 7.2, 8.2], "RPBE": [4.1, 5.9, 7.1], "range": [2.3, 1.8, 1.6], "range_without_RPBE": [1.3, 1.1, 1.0]}}, "backward": {"rev-vdW-DF2_zero_point_change_to_the_top_eV": -0.04, "rev-vdW-DF2_prefactor_over_the_top_at_300_°C_per_s": "2.9e+12", "log10_rate_constant_per_s": {"rev-vdW-DF2": [-7.3, -3.8, -1.4], "r²SCAN+rVV10": [-6.9, -3.5, -1.1], "optB88-vdW": [-7.4, -4.0, -1.5], "RPBE": [-9.3, -5.5, -2.8], "range": [2.4, 2.0, 1.7], "range_without_RPBE": [0.5, 0.5, 0.4]}}}, "in_rev-vdW-DF2": {"apart": {"CH3C(CH3)NCH*": "C to 2 Al; N to 1 Al", "CH3C(CH3)N*": "N to 2 Al", "CH*": "C to 4 Al"}, "along_the_path": {"before": {"eV_against_the_top_on_the_structures_mesh": -0.05, "parting_C1–N3_Å": 1.61, "bonded": "C to 2 Al; N to 2 Al"}, "top": {"eV_against_the_top_on_the_structures_mesh": 0.0, "parting_C1–N3_Å": 1.85, "bonded": "C to 2 Al; N to 2 Al"}, "after": {"eV_against_the_top_on_the_structures_mesh": -1.8, "parting_C1–N3_Å": 4.31, "bonded": "C to 4 Al; N to 2 Al"}}, "at_the_top": {"bonds_to_the_slab_Å": {"C1–Al(s)": [2.01, 2.01], "N3–Al(s)": [1.97, 1.97]}, "own_bonds_Å": {"C1–N3": 1.85, "N3–C4": 1.36, "C4–C5": 1.5, "C4–C9": 1.49}, "bader_charge_e": -2.29, "bader_charges_e": {"C1": -1.24, "N3": -1.56, "C4": 0.43, "C5": 0.01, "C9": 0.01}, "work_function_eV": {"clean": 4.22, "with_it": 3.66}, "moment_of_the_cell_μB": 0.55, "largest_move_of_a_slab_atom_Å": 0.28, "wavenumbers_cm-1": "379i 50 73 81 118 127 212 250 253 367 441 453 552 584 700 806 894 933 963 998 1037 1224 1303 1340 1353 1393 1408 1410 1438 2853 2857 2943 2945 2978 2994 2996", "structure_Å": "C1 0.00 0.00 1.38; H2 0.18 -0.12 2.46; N3 -1.54 1.03 1.37; C4 -2.01 1.34 2.61; C5 -1.40 2.47 3.38; H6 -0.97 3.24 2.72; H7 -2.14 2.95 4.04; H8 -0.59 2.10 4.03; C9 -2.81 0.34 3.38; H10 -2.15 -0.26 4.04; H11 -3.35 -0.36 2.72; H12 -3.55 0.84 4.04; Al(s) 1.29 0.79 0.06; Al(s) -0.23 -1.49 0.06; Al(s) -2.59 0.11 -0.02; Al(s) -1.09 2.35 -0.02"}}, "notes": ["The top's structure and vibrations were found without spin. Its single point has spin, which lowers it by 0.02 eV in rev-vdW-DF2."], "doubts": ["Some of these results are doubtful; see the notes after them."], "notes_on_the_results": {"doubts": ["The top has a force of 0.39 eV/Å in the run that gave its energy."]}, "run_times": ["a search for a fragment's poses with the learned potential PET-MAD (96 atoms): 783 s on 16 vCPUs (Intel Xeon).", "a search for a step's saddles with the learned potential PET-MAD (96 atoms): 1,230 s on 16 vCPUs (Intel Xeon).", "rev-vdW-DF2 search for a saddle and its ends in our DFT code, with the learned potential PET-MAD choosing the steps (96 atoms): 577 s on 16 vCPUs (AMD EPYC).", "rev-vdW-DF2 relaxation of a slab in our DFT code (84 atoms): 53 s on 16 vCPUs (Intel Xeon).", "rev-vdW-DF2 single point on a slab in our DFT code, with a search for lower electronic states, 3 runs (84 to 96 atoms): 37 to 385 s each on 16 vCPUs (AMD EPYC, Intel Xeon).", "r²SCAN+rVV10 single point on a slab in our DFT code, with a search for lower electronic states, 2 runs (84 to 96 atoms): 130 to 2,122 s each on 16 vCPUs (AMD EPYC).", "optB88-vdW single point on a slab in our DFT code, with a search for lower electronic states, 2 runs (84 to 96 atoms): 73 to 186 s each on 16 vCPUs (AMD EPYC, Intel Xeon).", "RPBE single point on a slab in our DFT code, with a search for lower electronic states, 2 runs (84 to 96 atoms): 44 to 171 s each on 16 vCPUs (AMD EPYC, Intel Xeon).", "searches for saddles and their ends with a learned potential, and not DFT (96 atoms): 28 s on one shared H100.", "rev-vdW-DF2 force constants of an adsorbate by finite differences in our DFT code, 2 runs (96 atoms): 525 to 956 s each on 16 vCPUs (AMD EPYC, Intel Xeon)."]}